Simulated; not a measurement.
{"formula": "Cu3GaTe4", "space_group": "R3m", "property": "optical response and colour of a metal", "method": {"name": "r²SCAN+rVV10", "program": "dft", "known_error": "In our tests on 21 metals, its reflectance near 633 nm missed the measured one by 4 percentage points in the median, but by 19 to 28 in copper, TiN and AuAl₂, and in an earlier test by 38 in VN."}, "notes": ["The spectrum is that of independent particles, without local fields or spin–orbit coupling. The free electrons' damping isn't calculated, but taken as 0.1 eV. The transitions between bands are smeared by 0.1 eV, and their lifetimes, which would smooth peaks and dips, are left out.", "A reflectance is a flat surface's at normal incidence, and the colour is that of its mirror reflection in daylight. They and ε are means over polarisations. The film is free-standing and has that mean ε, and the sunlight is AM1.5G. The sphere is far smaller than the wavelength, and a value for a range is a mean over photon energy. The dip is the lowest clear local minimum from 390 to 750 nm, and its place is only rough.", "r²SCAN+rVV10 puts the filled d bands of Cu too high, so any transitions from them begin too low, in a true metal by some tenths of an eV.", "The lowest plasmon is taken as the first energy at which ε₁ rises through zero with an ε₂ under 2, or under 5 if that zero is sharp. The strongest peak of energy loss can lie far higher. Over 8 eV ε₁ often grazes zero, so the plasmon can be many eV wide, and another zero could have counted. Its energy hasn't been tested against measurement."], "caution": "The crystal's structure or ground state is in some doubt; see the notes after the results.", "structure": {"cell": {"a": 4.168, "c": 41.022}, "sites": [["Cu", "3a", 0, 0, 0], ["Cu", "3a", 0, 0, 0.2523], ["Cu", "3a", 0, 0, 0.5055], ["Ga", "3a", 0, 0, 0.7464], ["Te", "3a", 0, 0, 0.1905], ["Te", "3a", 0, 0, 0.4425], ["Te", "3a", 0, 0, 0.6838], ["Te", "3a", 0, 0, 0.9384]], "relaxed_in": "r²SCAN+rVV10", "starting_structure": "a calculated one from the Alexandria database"}, "values": {"unscreened_plasma_energy_of_free_electrons_eV": 3.51, "least_unscreened_plasma_energy_over_polarisations_eV": 2.84, "polarisation_of_plasmon_and_onset": "across c", "lowest_plasmon_eV": 15.33, "interband_onset_eV": null, "reflectance_percent": {"450 nm": 23, "550 nm": 16, "633 nm": 24, "650 nm": 27}, "permittivity_at_633_nm": {"ε1": 0.75, "ε2": 4.1}, "dip_in_reflectance": {"wavelength_nm": 550, "reflectance_percent": 16}, "interband_ε2": {"0.5 eV": 34, "0.75 eV": 13, "1 eV": 9.3, "1.25 eV": 6.6, "1.5 eV": 4.9, "2 eV": 3.7, "3 eV": 4.6, "5 eV": 12}, "colour_CIELAB": {"L*": 49, "a*": 12, "b*": -9, "C*": 15}, "sunlight_absorbed_by_an_opaque_piece_percent": 57, "daylight_through_a_10_nm_film_percent": 71, "width_of_hyperbolic_range_eV": 0.0, "absorption_of_a_small_sphere_in_water_um2_per_um3": {"400 to 700 nm": 15, "700 to 1350 nm": 19}, "mean_interband_ε2_from_800_to_2500_nm": 11}, "ground_state": {"method": "r²SCAN+rVV10", "program": "dft", "energy_above_hull_meV_per_atom": 52, "magnetic_order": "none"}, "notes_on_the_results": {"notes": ["The free electrons' plasma energy is 3.51 eV (3.8 across c and 2.8 along c). The plasmon is given for light polarised across c, where the crystal conducts best. That polarisation's ε₁ first rises through zero at 1.77 eV, but with an ε₂ of 4.3 that is too damped to count as a plasmon. With such a loss a zero counts only if its width is under a fifth of its energy, and this one's width is more than that energy. The lowest zero that is sharp, or has little loss, is the plasmon at 15.33 eV.", "Up to 8 eV, the mean ε₂ of the transitions between bands has a local peak of 13 at 5.1 eV. For light polarised across c, the ε₂ of the transitions between bands is already over 1 at 0.3 eV, the lowest energy that is looked at, so no onset is given. A clear window, in which it stays under 1 just above the plasmon, is looked for only where the plasmon lies under 5 eV.", "At 633 nm, depending on the polarisation, it reflects 22% across c and 29% along c, a contrast of 7 points.", "Between 0.5 and 5 eV, a small sphere of it in water absorbs with its most prominent peak at 1.44 eV, where its cross-section for each volume is 33 μm² per μm³ and ε is −3.2 + 3.8i for the polarisation that absorbs most. The sphere's plasmon needs ε₁ near −3.5 and a small ε₂.", "From 5.58 eV to 6.27 eV, ε₁ is negative for one polarisation and positive for another, and that is the widest of several such stretches. But to count as hyperbolic it has to be larger in size than ε₂ in both, and no such range is 0.05 eV wide. Within that stretch it comes nearest at 6.13 eV, where ε is −1.2 + 7.1i across c and 1.4 + 7.8i along c.", "The remaining notes are on the crystal's structure and ground state.", "Another structure of this formula, one from Alexandria in space group Pmn2_1, lies 34 meV per atom below the crystal."]}, "run_times": {"this_property": ["r²SCAN+rVV10 single point with independent-particle optics (8 atoms, 392 k-points, 125 bands, k·p interpolation between the k-points): 1.9 min on 4 vCPUs (Intel Xeon)."]}}